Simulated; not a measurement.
{"formula": "W3MnB3", "space_group": "Cmcm", "property": "orbital make-up of the electronic states", "method": {"name": "r²SCAN, with Löwdin's projections of the states", "program": "our DFT code", "known_error": "In our tests on 61 crystals, our DFT code and VASP agreed within 0.05 eV on a centre and 1 point on a share nine times in ten, but another choice of orbitals often changes a share by 10 to 60% of itself, and typically moves a centre by 0.1 eV, or by 0.3 for an early metal's d and 0.7 for a metal's p."}, "notes": ["Our DFT code projects the states on free atoms' orbitals, made orthogonal by Löwdin's method, and our own script averages over energy, so counts and shares are approximate.", "A shell's centre is the mean energy of the middle 80% of its filled states, over all its element's atoms, and its marks are the means around their 10% and 90% points. Its count includes its share of the bonds, so a formally empty shell has one too.", "Energies are from the Fermi level, and states are counted down to −12 eV, or −17 for W 5d and B 2p. A shell may have gaps between its marks, so its centre is a mean and needn't be a level. Weight in a distant band can pull a mark far out, and the centre too.", "Densities of states are of both spins, and are converged to about 5%, except beside narrow peaks and in dips. Those at the Fermi level are averaged over about 0.1 eV, so beside a steep edge they take in its tail.", "The rest of the states lies in shells that aren't named, such as most elements' outer s, or in no orbital, as between the atoms. Most metals' empty p shells aren't projected on, so their neighbours' counts and shares take in part of that weight.", "These states are calculated without spin–orbit coupling, which would split W 5d.", "The remaining notes are on the crystal's structure and ground state.", "A non-collinear magnetic order, of which none was calculated, may be lower.", "r²SCAN can give a metal moments that are too large, or that the real one lacks, and can choose the wrong order."], "caution": "The crystal's structure or ground state is in some doubt; see the notes after the results.", "structure": {"cell": {"a": 3.154, "b": 8.494, "c": 10.918}, "sites": [["W", "4c", 0, 0.0057, 0.25], ["W", "8f", 0, 0.294, 0.1077], ["Mn", "4a", 0, 0, 0], ["B", "4c", 0, 0.7138, 0.25], ["B", "8f", 0, 0.4073, 0.607]], "relaxed_in": "r²SCAN", "starting_structure": "a calculated one, made by putting other elements into a structure from the Materials Project or the Crystallography Open Database and relaxing it with the learned potential PET-OMat"}, "values": {"filled_shells": {"W 5d": {"electrons_per_atom": 4.9, "centre_eV": -4.01, "lower_mark_eV": -8.0, "upper_mark_eV": -1.0}, "Mn 3d": {"electrons_per_atom": 5.8, "centre_eV": -2.63, "lower_mark_eV": -5.5, "upper_mark_eV": -0.5}, "B 2p": {"electrons_per_atom": 2.6, "centre_eV": -5.46, "lower_mark_eV": -9.4, "upper_mark_eV": -2.6}}, "states_at_the_fermi_level_per_eV_per_atom": 0.41, "mean_states_per_eV_per_atom_in_ranges_from_the_fermi_level": {"−1.5 to 0 eV": 0.42, "−0.3 to 0 eV": 0.45, "0 to 0.3 eV": 0.36, "0 to 1.5 eV": 0.46}, "shares_at_the_fermi_level_percent": {"W 5d": 53, "Mn 3d": 34, "B 2p": 9, "the rest": 4}, "states_at_the_fermi_level_per_eV_per_atom_of_its_element": {"W 5d": 0.5, "Mn 3d": 0.97, "B 2p": 0.085}}, "ground_state": {"method": "r²SCAN", "program": "our DFT code", "energy_above_hull_meV_per_atom": 34, "magnetic_order": "ferromagnetic", "kind_of_order_is_decided_in_this_method": false}, "notes_on_the_results": {"notes": ["Within 1.5 eV of the Fermi level the density of states, per eV and atom and averaged over about 0.1 eV, is highest (0.58) at the upper end of that range. Within 1.5 eV of the Fermi level it is lowest (0.34) at +0.30 eV.", "The remaining notes are on the crystal's structure and ground state.", "The magnetic order is undecided, since the lowest states are too close to rank with confidence."]}, "run_times": {"this_property": ["Our DFT code, r²SCAN single point with density of states (14 atoms, 576 k-points, 2,904-point k-mesh for the density of states, spin-polarised): 87 s on 16 vCPUs (AMD EPYC)."]}}